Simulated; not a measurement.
{"formula": "MnCoB2", "space_group": "Pmn2_1", "property": "electric field gradients and quadrupole couplings", "method": {"name": "r²SCAN", "program": "dft", "known_error": "In our tests on 74 crystals, none a known magnet or with a U, 83 quadrupole couplings lay typically 10% from the measured ones, but small ones can be far off, and in four salts with nearly degenerate d orbitals Fe's Mössbauer splittings were mostly 1.6 to 3 times too large."}, "notes": ["The gradients are for atoms at rest. Vzz is the tensor's principal value of largest size. A coupling is the size of eQVzz/h, for the isotope's tabulated quadrupole moment Q (Stone, IAEA, INDC(NDS)-0833, 2021). A site's number counts its element's sites in the structure's order.", "The gradients are those of the magnetic state, whose order, uneven filling of the orbitals or slight distortion can give a site a gradient or an asymmetry that the structure's symmetry forbids. Where it makes a site's atoms differ, the largest is given. An NQR line leaves out the hyperfine field of that order, which would split it.", "The remaining notes are on the crystal's structure and ground state.", "r²SCAN puts the magnetic metals Cr, Fe and Co too low in energy beside many of their compounds, so one that has been made can seem unstable, most of all where that element is among its competing phases.", "r²SCAN can give a metal moments that are too large, or that the real one lacks, and can choose the wrong order."], "caution": "Some of these results are doubtful; see the notes after them.", "structure": {"cell": {"a": 2.995, "b": 5.328, "c": 4.017}, "sites": [["Mn", "2a", 0, 0.0701, 0], ["Co", "2a", 0, 0.5767, 0.2573], ["B", "2a", 0, 0.2268, 0.4986], ["B", "2a", 0, 0.705, 0.7625]], "relaxed_in": "r²SCAN", "starting_structure": "a calculated one from the Open Quantum Materials Database"}, "values": {"sites": {"Mn": {"Vzz_1e21_V_per_m2": -3.43, "asymmetry": 0.78, "isotope": "55Mn", "quadrupole_coupling_size_MHz": 27.4, "highest_NQR_line_MHz": 7.51}, "Co": {"Vzz_1e21_V_per_m2": 3.03, "asymmetry": 0.47, "isotope": "59Co", "quadrupole_coupling_size_MHz": 30.8, "highest_NQR_line_MHz": 6.45}, "B1": {"Vzz_1e21_V_per_m2": -0.14, "asymmetry": 0.81, "Vzz_axis": "at 56° to its shortest bond (to B)", "isotope": "11B", "quadrupole_coupling_size_MHz": 0.134, "highest_NQR_line_MHz": 0.074}, "B2": {"Vzz_1e21_V_per_m2": 0.12, "asymmetry": 0.87, "Vzz_axis": "at 60° to its shortest bond (to B)", "isotope": "11B", "quadrupole_coupling_size_MHz": 0.121, "highest_NQR_line_MHz": 0.068}}}, "ground_state": {"method": "r²SCAN", "program": "dft", "energy_above_hull_meV_per_atom": 43, "magnetic_order": "antiferromagnetic", "kind_of_order_is_decided_in_this_method": false}, "notes_on_the_results": {"notes": ["By Löwdin's projections, B1's p orbital along the axis of Vzz holds 0.96 electrons, and the two across it 0.91 each on average; B2's p orbital along the axis of Vzz holds 0.92 electrons, and the two across it 0.92 each on average. These counts move charge from anions to cations, so they compare only between sites with like neighbours, and to about 0.03 electron. In our tests an imbalance of under 0.2 electron followed the gradient poorly.", "At Mn and Co, a coarser mesh of k-points may change the gradient by up to a quarter, or by 0.04 × 10²¹ V/m² where it is small.", "Where the asymmetry is near 1, Vzz's sign and axis say little.", "The remaining notes are on the crystal's structure and ground state.", "The magnetic order is undecided, since the lowest states are too close to rank with confidence."]}, "run_times": {"this_property": ["r²SCAN single point with electric field gradients, 2 runs (16 atoms, spin-polarised): 36 s (648 k-points) and 42 s (1,440 k-points) on 16 vCPUs (AMD EPYC).", "r²SCAN single point (16 atoms, 648 k-points, spin-polarised): 50 s on 16 vCPUs (AMD EPYC).", "Together these used 34 vCPU-minutes."]}}